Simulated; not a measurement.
{"material": "amorphous SiO₂/largely crystalline HfO₂ with an oxide layer of 50% B and 50% Bi", "family": "dipole layers between amorphous silica and largely crystalline hafnia", "design": {"dopant": "Bi", "codopant": "B", "share": 50}, "added_cations_1e14_per_cm2": {"B": 3.63, "Bi": 3.63}, "method": "Learned potentials made this structure. NEP89 quenched the two films, and PET-MAD relaxed them, and then, with every mass set to 25 u, melted the middle of the stack at 5000 K, held it at 3200 K for 4.5 ps, cooled it to 1400 K in 9 ps and then to 100 K, and relaxed it. r²SCAN at 500 eV (PAW, Γ point, dipole correction) then relaxed it for up to 12 steps, towards 0.12 eV/Å. Atoms tagged 0 stayed where the potentials put them, and those tagged 2 moved as one body. The undoped stacks' and crystalline oxides' values were calculated beforehand in the DFT code, with the same PAW files. A threshold shift is the vacuum step of a blank, which is the same stack with a layer of HfO₂, less this stack's.", "check_against_measurements": "This method missed its check: for six elements, differences between mean shifts were 0.32 V off, where 0.25 was allowed and predicting no change gives 0.44. That supports a large change's direction, and not its size. The other quantities are unchecked. No measured shift was compared for B. No measured shift was compared for Bi.", "limits": "There is no silicon channel, gate metal or fixed charge, and the layer was put at the interface by hand. The potentials have no explicit long-range electrostatics. PET-MAD's energies favour large dipoles more than r²SCAN's do, so it probably exaggerates differences between layers. The slab's free faces can set its gap. The melt's height is fixed by an assumed volume for each oxide, which the added thickness mostly repeats.", "note": "This is one small glass. Its step scatters from glass to glass by 0.6 to 1.2 V, depending on the layer, so only the mean of many is a prediction. A state's shares are as the DFT code divides it among the atoms, and another division would give other shares.", "zero_of_the_shifts": "The blank only adds HfO₂ to HfO₂, which should shift nothing, yet its vacuum step lies 0.26 ± 0.05 V from that of the stack with no layer, for an unknown cause. So the zero of these shifts is unsure by about that much, and those from the blank were mostly more negative than the measured ones.", "threshold_shift_of_all_cells_V": {"mean": -0.601, "standard_error": 0.066, "cells": 128, "mean_from_the_stack_with_no_layer": -0.336}, "r2SCAN": {"vacuum_step_hafnia_less_silica_eV": -1.833, "slab_gap_eV": 3.517, "highest_filled_state_shares": {"Si": 0.02, "O": 0.79, "Hf": 0.0, "Bi": 0.16, "B": 0.02}, "lowest_empty_state_shares": {"Si": 0.0, "O": 0.4, "Hf": 0.6, "Bi": 0.0, "B": 0.0}, "threshold_shift_V": 0.305, "largest_force_left_eV_per_angstrom": 0.097, "dopants": {"B": {"effective_coordination_number": 2.89, "oxygen_bond_angstrom": 1.366, "share_of_its_oxygens_on_Si": 0.0, "share_of_its_oxygens_on_Hf": 0.7}, "Bi": {"effective_coordination_number": 3.6, "oxygen_bond_angstrom": 2.186, "share_of_its_oxygens_on_Si": 0.4, "share_of_its_oxygens_on_Hf": 0.47}}, "Si_O_Si_bridges": 44, "oxygens_on_one_Si": 8, "O_O_bonds": 0}, "structure_from_the_learned_potentials": {"cell_angstrom": [10.5, 10.5, 29.0], "elements": "Si O O O O O O O O O Si O Si O O Si Si Si O O O O Si O O O O O Si O O Si O O O Si Si O O O O O O O O Si O Si O O Si Si Si O Si Si Si Si O O Si O O Si O O O Si O O Si O O O Hf Hf Hf O O Hf Hf O O O O Hf O O O Hf O O Hf O O O Hf O O Hf Hf Hf O Hf O O O O Hf O Hf O O O Hf Hf O O O O Hf O Hf O Hf O O O O Hf O O O O O O O Hf O O O O Hf Hf O Bi B B O B Bi O O O O O O O O Bi O O B Bi", "tags": "10111111100010110000100100100100111111000100100010111111100011001100011121121111111122221112121212122121122122222111212221212212122211211121122211111111111111111111", "positions_angstrom": [[6.773, 4.39, 11.636], [1.604, 3.578, 8.519], [8.987, 1.709, 9.389], [2.279, 2.92, 10.91], [7.845, 5.58, 11.885], [8.128, 9.764, 9.796], [7.09, 0.203, 12.144], [5.794, 4.797, 10.357], [5.576, 9.409, 10.404], [5.848, 6.997, 8.882], [1.526, 3.075, 6.986], [8.261, 9.441, 5.255], [9.162, 2.447, 10.798], [1.726, 1.472, 6.921], [9.887, 7.079, 11.938], [0.524, 7.899, 12.77], [8.939, 3.014, 5.901], [4.393, 4.19, 6.928], [9.164, 0.213, 7.378], [5.529, 4.785, 5.87], [4.083, 1.108, 10.292], [5.599, 0.946, 6.084], [9.341, 0.075, 5.761], [0.159, 9.483, 12.59], [7.541, 5.536, 7.44], [2.897, 3.779, 6.323], [5.12, 2.181, 15.752], [0.413, 10.182, 5.499], [8.28, 0.438, 8.699], [1.942, 7.447, 12.117], [4.138, 5.215, 8.161], [7.196, 8.347, 5.887], [1.527, 5.316, 10.576], [7.507, 8.16, 11.705], [0.552, 10.19, 10.083], [0.541, 0.229, 11.626], [1.544, 9.163, 9.314], [7.94, 5.226, 15.999], [1.435, 9.415, 7.739], [3.192, 10.084, 5.85], [8.231, 4.339, 5.198], [9.912, 1.388, 11.806], [5.116, 2.912, 7.624], [6.744, 0.899, 8.414], [8.427, 6.79, 9.62], [7.1, 5.345, 5.88], [7.702, 2.66, 6.925], [7.386, 6.855, 8.383], [3.008, 9.311, 9.967], [7.171, 6.848, 5.2], [1.266, 3.832, 10.085], [4.875, 5.839, 9.484], [3.162, 1.717, 11.504], [7.736, 3.067, 11.298], [4.355, 10.138, 9.68], [8.44, 6.922, 11.244], [7.056, 9.57, 11.033], [1.708, 10.411, 6.482], [7.702, 8.119, 7.417], [9.097, 1.572, 5.11], [6.981, 6.521, 16.115], [7.496, 7.661, 15.133], [4.488, 10.1, 8.079], [6.295, 1.896, 7.222], [1.27, 7.6, 9.58], [2.032, 0.67, 12.047], [5.653, 8.899, 5.905], [4.717, 10.113, 6.47], [10.487, 3.394, 6.412], [4.115, 2.226, 12.665], [2.17, 6.76, 10.654], [3.757, 6.574, 10.384], [4.686, 5.948, 23.89], [1.323, 6.042, 20.126], [4.795, 5.912, 18.038], [6.125, 9.451, 22.364], [7.284, 4.178, 19.76], [0.715, 4.151, 18.5], [6.558, 1.148, 17.894], [7.381, 0.856, 19.801], [2.692, 7.75, 19.453], [1.222, 9.425, 20.202], [3.159, 9.704, 18.533], [6.366, 5.941, 20.292], [2.244, 5.95, 23.839], [0.874, 2.45, 22.358], [9.936, 9.45, 23.89], [5.01, 0.701, 22.072], [6.156, 2.431, 20.269], [10.202, 2.365, 18.405], [4.658, 7.585, 19.278], [10.259, 7.7, 22.076], [1.692, 7.302, 16.028], [5.011, 7.699, 22.077], [5.998, 4.1, 12.991], [10.26, 4.201, 22.074], [10.275, 9.436, 18.341], [2.244, 2.45, 23.832], [0.088, 6.043, 16.571], [8.79, 4.198, 23.467], [6.127, 2.45, 22.368], [4.856, 2.628, 17.739], [9.936, 5.949, 23.89], [7.153, 7.657, 19.606], [3.836, 4.15, 16.956], [5.01, 4.198, 22.076], [2.286, 0.697, 21.876], [3.391, 2.278, 19.15], [0.875, 5.951, 22.364], [2.244, 9.453, 23.837], [3.538, 4.197, 23.464], [7.495, 2.452, 23.846], [7.538, 4.195, 21.883], [6.558, 9.508, 20.154], [2.283, 4.076, 19.786], [10.392, 6.104, 18.573], [7.538, 0.705, 21.883], [7.13, 10.487, 15.873], [7.537, 7.699, 21.882], [4.685, 9.449, 23.888], [3.538, 0.698, 23.462], [8.714, 5.39, 19.192], [6.124, 5.948, 22.366], [6.134, 4.132, 18.115], [3.539, 7.698, 23.466], [7.495, 9.453, 23.837], [6.744, 7.002, 17.691], [2.288, 4.201, 21.878], [3.931, 4.976, 19.574], [8.789, 7.699, 23.466], [9.938, 2.448, 23.887], [10.259, 0.699, 22.072], [8.624, 2.677, 19.539], [2.642, 6.037, 14.919], [4.685, 2.447, 23.89], [1.002, 2.32, 20.23], [1.02, 7.851, 18.143], [2.212, 0.682, 19.708], [7.495, 5.951, 23.839], [8.637, 1.56, 16.843], [9.081, 7.938, 19.1], [2.287, 7.699, 21.882], [0.875, 9.45, 22.362], [8.79, 0.699, 23.467], [9.146, 0.309, 19.211], [6.051, 1.692, 13.409], [9.07, 2.451, 15.85], [7.398, 0.854, 16.828], [9.734, 9.306, 16.504], [3.234, 9.887, 17.134], [8.609, 9.363, 14.766], [3.909, 0.56, 16.79], [10.217, 3.63, 10.509], [5.414, 6.05, 15.896], [2.961, 6.65, 17.658], [0.433, 7.648, 14.357], [2.674, 9.074, 16.248], [0.95, 0.769, 18.121], [10.125, 3.179, 16.4], [9.666, 4.871, 14.956], [8.589, 2.748, 14.67], [4.703, 0.225, 14.465], [4.555, 0.899, 15.57], [4.155, 4.624, 14.82]]}, "structure_after_r2SCAN": {"cell_angstrom": [10.5, 10.5, 29.0], "elements": "Si O O O O O O O O O Si O Si O O Si Si Si O O O O Si O O O O O Si O O Si O O O Si Si O O O O O O O O Si O Si O O Si Si Si O Si Si Si Si O O Si O O Si O O O Si O O Si O O O Hf Hf Hf O O Hf Hf O O O O Hf O O O Hf O O Hf O O O Hf O O Hf Hf Hf O Hf O O O O Hf O Hf O O O Hf Hf O O O O Hf O Hf O Hf O O O O Hf O O O O O O O Hf O O O O Hf Hf O Bi B B O B Bi O O O O O O O O Bi O O B Bi", "tags": "10111111100010110000100100100100111111000100100010111111100011001100011121121111111122221112121212122121122122222111212221212212122211211121122211111111111111111111", "positions_angstrom": [[6.774, 4.336, 11.623], [1.604, 3.578, 8.519], [9.014, 1.693, 9.374], [2.267, 2.872, 10.894], [7.864, 5.514, 11.895], [8.123, 9.745, 9.78], [7.16, 0.1, 12.171], [5.818, 4.778, 10.341], [5.572, 9.405, 10.412], [5.848, 6.997, 8.882], [1.526, 3.075, 6.986], [8.261, 9.441, 5.255], [9.172, 2.414, 10.788], [1.726, 1.472, 6.921], [9.89, 7.06, 11.835], [0.506, 7.839, 12.716], [8.939, 3.014, 5.901], [4.393, 4.19, 6.928], [9.164, 0.213, 7.378], [5.529, 4.785, 5.87], [4.077, 1.082, 10.298], [5.599, 0.946, 6.084], [9.341, 0.075, 5.761], [0.138, 9.435, 12.635], [7.541, 5.536, 7.44], [2.897, 3.779, 6.323], [5.05, 1.898, 15.631], [0.413, 10.182, 5.499], [8.28, 0.438, 8.699], [1.937, 7.464, 12.06], [4.138, 5.215, 8.161], [7.196, 8.347, 5.887], [1.552, 5.275, 10.621], [7.474, 8.079, 11.662], [0.514, 10.054, 10.106], [0.511, 0.151, 11.626], [1.548, 9.099, 9.296], [7.808, 4.915, 15.932], [1.435, 9.415, 7.739], [3.192, 10.084, 5.85], [8.231, 4.339, 5.198], [9.905, 1.334, 11.785], [5.116, 2.912, 7.624], [6.744, 0.899, 8.414], [8.432, 6.735, 9.601], [7.1, 5.345, 5.88], [7.702, 2.66, 6.925], [7.386, 6.855, 8.383], [3.005, 9.281, 9.956], [7.171, 6.848, 5.2], [1.269, 3.81, 10.085], [4.893, 5.822, 9.478], [3.132, 1.665, 11.497], [7.738, 3.021, 11.269], [4.348, 10.115, 9.676], [8.426, 6.855, 11.216], [7.061, 9.517, 11.015], [1.708, 10.411, 6.482], [7.702, 8.119, 7.417], [9.097, 1.572, 5.11], [6.846, 6.215, 15.986], [7.417, 7.315, 14.986], [4.488, 10.1, 8.079], [6.295, 1.896, 7.222], [1.329, 7.516, 9.498], [2.002, 0.612, 12.016], [5.653, 8.899, 5.905], [4.717, 10.113, 6.47], [10.487, 3.394, 6.412], [4.045, 2.169, 12.692], [2.194, 6.723, 10.63], [3.784, 6.536, 10.403], [4.557, 5.614, 23.733], [1.181, 5.723, 19.97], [4.665, 5.602, 17.919], [5.996, 9.117, 22.206], [7.168, 3.86, 19.604], [0.567, 3.832, 18.343], [6.433, 0.856, 17.758], [7.245, 0.535, 19.643], [2.538, 7.445, 19.304], [1.097, 9.101, 20.049], [3.04, 9.407, 18.376], [6.229, 5.62, 20.13], [2.115, 5.616, 23.682], [0.745, 2.116, 22.201], [9.808, 9.116, 23.733], [4.881, 0.367, 21.915], [6.021, 2.107, 20.115], [10.051, 2.041, 18.223], [4.503, 7.266, 19.156], [10.13, 7.366, 21.918], [1.603, 7.007, 15.887], [4.882, 7.365, 21.92], [5.991, 4.024, 12.967], [10.131, 3.867, 21.917], [10.137, 9.123, 18.165], [2.115, 2.116, 23.674], [-0.026, 5.754, 16.4], [8.661, 3.864, 23.31], [5.998, 2.116, 22.211], [4.718, 2.328, 17.612], [9.808, 5.615, 23.733], [7.032, 7.336, 19.455], [3.703, 3.827, 16.812], [4.881, 3.865, 21.919], [2.157, 0.364, 21.719], [3.238, 1.957, 18.997], [0.746, 5.617, 22.207], [2.115, 9.12, 23.68], [3.409, 3.864, 23.307], [7.366, 2.119, 23.689], [7.409, 3.861, 21.726], [6.434, 9.183, 20.009], [2.136, 3.752, 19.624], [10.263, 5.786, 18.402], [7.409, 0.371, 21.726], [7.012, 10.146, 15.786], [7.408, 7.366, 21.725], [4.556, 9.115, 23.73], [3.409, 0.364, 23.304], [8.579, 5.085, 19.024], [5.995, 5.615, 22.209], [6.005, 3.829, 17.979], [3.41, 7.364, 23.308], [7.366, 9.119, 23.68], [6.602, 6.725, 17.55], [2.159, 3.867, 21.72], [3.8, 4.62, 19.425], [8.66, 7.365, 23.309], [9.809, 2.114, 23.73], [10.13, 0.365, 21.915], [8.5, 2.356, 19.406], [2.527, 5.745, 14.762], [4.556, 2.113, 23.733], [0.856, 1.994, 20.076], [0.89, 7.546, 17.974], [2.072, 0.371, 19.543], [7.366, 5.617, 23.682], [8.485, 1.306, 16.682], [8.958, 7.626, 18.942], [2.158, 7.365, 21.724], [0.746, 9.116, 22.205], [8.662, 0.365, 23.309], [8.998, 0.013, 18.999], [6.016, 1.558, 13.355], [8.933, 2.191, 15.69], [7.275, 0.559, 16.697], [9.604, 9.031, 16.337], [3.154, 9.587, 16.98], [8.454, 9.07, 14.601], [3.844, 0.254, 16.637], [10.223, 3.604, 10.518], [5.281, 5.754, 15.767], [2.818, 6.314, 17.541], [0.36, 7.462, 14.265], [2.602, 8.768, 16.095], [0.815, 0.459, 17.961], [9.993, 2.906, 16.227], [9.489, 4.63, 14.797], [8.444, 2.483, 14.509], [4.66, -0.02, 14.292], [4.493, 0.613, 15.418], [4.046, 4.339, 14.663]]}, "run_times": ["melt and quench of 2 cells with the learned potential PET-MAD, 64 runs (164 atoms): 2,165 to 8,249 s each on 4 vCPUs (AMD EPYC, Intel Xeon).", "r²SCAN relaxation, 128 runs (164 atoms): 113 to 926 s each on 16 vCPUs (AMD EPYC, Intel Xeon).", "HSE06 single point, 4 runs (164 atoms): 850 to 1,168 s each on 16 vCPUs (Intel Xeon)."]}